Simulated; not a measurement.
{"series": "Core levels after adsorption of AlEt3 on TiN(111)", "what_changes": "how the surface is ended", "about": "These values are gathered from the members' own records, and the series may have further members that aren't given here. A pair of members is compared in the methods that have both. The methods disagree on it if two put it in opposite orders, each by more than any stated margin, and it's otherwise too close to tell if one is within that margin. Signs are counted likewise. A percentage is null where the mean size is within the margin. Agreement between methods doesn't show that they're right.", "quantities": [{"quantity": "Al 2p3/2 binding energy from the Fermi level, in eV", "methods_and_checks": ["Plane-wave PAW DFT in VASP 6.6.1, as the difference of total energies with and without a core hole, corrected on a surface for the hole's periodic images. Each functional takes the same structure, which r²SCAN+rVV10 in our DFT code relaxed, mostly from a learned potential's proposal. Each element's binding energies are tied to one measured line, so the functionals' agreement on their size shows little, and it's their changes between members that test them. The runs have a frozen core, and on our test molecules r²SCAN's 2p shifts of Al, Si, P and S were on average 6 to 7% larger than all-electron PySCF's, by up to 0.6 eV, and some metals' were off by as large a share or more. A small shift whose initial- and final-state parts nearly cancel can be off by a larger one. A member with unlike atoms of an element gives the sort that its note names. Unless the quantity names an element, that atom can be of another element from one member to the next, as the one that binds comes first. Outside metals each face has its own zero, its vacuum level, so a change of binding energy between faces includes that of their potentials, and spectra wouldn't show it as it stands. Members can differ in their site and coverage, and their own records have the known errors."], "members": [{"member": "TiN(111), with a full layer of NH in the places of the next N", "note": "2p3/2 of Al in AlEt3, bonded to 3 C, and to N of the surface; its own record has a doubt; its sort is unchecked against measurements. With a hole in every cell the work function is under 2 eV, so the species probably draws too many electrons.", "r²SCAN": 72.53, "RPBE": 72.48, "PBEsol": 72.4}, {"member": "TiN(111), with a full layer of O in the places of the next N, and H on one O in three", "note": "2p3/2 of Al in AlEt3, bonded to 3 C, and to O of the surface; its sort is unchecked against measurements", "r²SCAN": 72.62, "RPBE": 72.62, "PBEsol": 72.5}], "agreement": {"margin": 0.1, "all methods": {"on_each_member's_sign": {"agree": 2, "disagree": 0}, "on_each_pair's_order": {"agree": 0, "disagree": 0, "too_close_to_tell": 1}}, "RPBE against r²SCAN": {"on_each_member's_sign": {"agree": 2, "disagree": 0}, "on_each_pair's_order": {"agree": 0, "disagree": 0, "too_close_to_tell": 1}, "mean_difference": -0.025, "mean_absolute_difference_as_percent_of_the_mean_size": 0.0, "mean_absolute_difference_in_changes_between_members_as_percent_of_their_mean_size": null}, "PBEsol against r²SCAN": {"on_each_member's_sign": {"agree": 2, "disagree": 0}, "on_each_pair's_order": {"agree": 0, "disagree": 0, "too_close_to_tell": 1}, "mean_difference": -0.125, "mean_absolute_difference_as_percent_of_the_mean_size": 0.2, "mean_absolute_difference_in_changes_between_members_as_percent_of_their_mean_size": null}}}, {"quantity": "shift from free AlEt3's Al bonded to 3 C, in eV", "methods_and_checks": ["Plane-wave PAW DFT in VASP 6.6.1, as the difference of total energies with and without a core hole, corrected on a surface for the hole's periodic images. Each functional takes the same structure, which r²SCAN+rVV10 in our DFT code relaxed, mostly from a learned potential's proposal. Each element's binding energies are tied to one measured line, so the functionals' agreement on their size shows little, and it's their changes between members that test them. The runs have a frozen core, and on our test molecules r²SCAN's 2p shifts of Al, Si, P and S were on average 6 to 7% larger than all-electron PySCF's, by up to 0.6 eV, and some metals' were off by as large a share or more. A small shift whose initial- and final-state parts nearly cancel can be off by a larger one. A member with unlike atoms of an element gives the sort that its note names. Unless the quantity names an element, that atom can be of another element from one member to the next, as the one that binds comes first. Outside metals each face has its own zero, its vacuum level, so a change of binding energy between faces includes that of their potentials, and spectra wouldn't show it as it stands. Members can differ in their site and coverage, and their own records have the known errors."], "members": [{"member": "TiN(111), with a full layer of NH in the places of the next N", "note": "2p3/2 of Al in AlEt3, bonded to 3 C, and to N of the surface; counted from free AlEt3's Al bonded to 3 C; its own record has a doubt; its sort is unchecked against measurements. With a hole in every cell the work function is under 2 eV, so the species probably draws too many electrons.", "r²SCAN": -3.94, "RPBE": -3.98, "PBEsol": -3.93}, {"member": "TiN(111), with a full layer of O in the places of the next N, and H on one O in three", "note": "2p3/2 of Al in AlEt3, bonded to 3 C, and to O of the surface; counted from free AlEt3's Al bonded to 3 C; its sort is unchecked against measurements", "r²SCAN": -2.81, "RPBE": -2.88, "PBEsol": -2.81}], "agreement": {"margin": 0.1, "all methods": {"on_each_member's_sign": {"agree": 2, "disagree": 0}, "on_each_pair's_order": {"agree": 1, "disagree": 0}}, "RPBE against r²SCAN": {"on_each_member's_sign": {"agree": 2, "disagree": 0}, "on_each_pair's_order": {"agree": 1, "disagree": 0}, "mean_difference": -0.055, "mean_absolute_difference_as_percent_of_the_mean_size": 1.6, "mean_absolute_difference_in_changes_between_members_as_percent_of_their_mean_size": 2.7}, "PBEsol against r²SCAN": {"on_each_member's_sign": {"agree": 2, "disagree": 0}, "on_each_pair's_order": {"agree": 1, "disagree": 0}, "mean_difference": 0.005, "mean_absolute_difference_as_percent_of_the_mean_size": 0.1, "mean_absolute_difference_in_changes_between_members_as_percent_of_their_mean_size": 0.9}}}, {"quantity": "C 1s binding energy from the Fermi level, in eV", "methods_and_checks": ["Plane-wave PAW DFT in VASP 6.6.1, as the difference of total energies with and without a core hole, corrected on a surface for the hole's periodic images. Each functional takes the same structure, which r²SCAN+rVV10 in our DFT code relaxed, mostly from a learned potential's proposal. Each element's binding energies are tied to one measured line, so the functionals' agreement on their size shows little, and it's their changes between members that test them. The runs have a frozen core, and on our test molecules r²SCAN's 2p shifts of Al, Si, P and S were on average 6 to 7% larger than all-electron PySCF's, by up to 0.6 eV, and some metals' were off by as large a share or more. A small shift whose initial- and final-state parts nearly cancel can be off by a larger one. A member with unlike atoms of an element gives the sort that its note names. Unless the quantity names an element, that atom can be of another element from one member to the next, as the one that binds comes first. Outside metals each face has its own zero, its vacuum level, so a change of binding energy between faces includes that of their potentials, and spectra wouldn't show it as it stands. Members can differ in their site and coverage, and their own records have the known errors."], "members": [{"member": "TiN(111), with a full layer of NH in the places of the next N", "note": "1s of C in AlEt3, bonded to 2 H, C and Al; its own record has a doubt; its sort is unchecked against measurements. With a hole in every cell the work function is under 2 eV, so the species probably draws too many electrons.", "r²SCAN": 283.77, "RPBE": 283.78, "PBEsol": 283.84}, {"member": "TiN(111), with a full layer of O in the places of the next N, and H on one O in three", "note": "1s of C in AlEt3, bonded to 2 H, C and Al; its own record has a doubt; its sort is unchecked against measurements. With a hole in every cell the work function is under 2 eV, so the species probably draws too many electrons.", "r²SCAN": 283.62, "RPBE": 283.68, "PBEsol": 283.73}], "agreement": {"margin": 0.1, "all methods": {"on_each_member's_sign": {"agree": 2, "disagree": 0}, "on_each_pair's_order": {"agree": 0, "disagree": 0, "too_close_to_tell": 1}}, "RPBE against r²SCAN": {"on_each_member's_sign": {"agree": 2, "disagree": 0}, "on_each_pair's_order": {"agree": 0, "disagree": 0, "too_close_to_tell": 1}, "mean_difference": 0.035, "mean_absolute_difference_as_percent_of_the_mean_size": 0.0, "mean_absolute_difference_in_changes_between_members_as_percent_of_their_mean_size": 33.3}, "PBEsol against r²SCAN": {"on_each_member's_sign": {"agree": 2, "disagree": 0}, "on_each_pair's_order": {"agree": 1, "disagree": 0}, "mean_difference": 0.09, "mean_absolute_difference_as_percent_of_the_mean_size": 0.0, "mean_absolute_difference_in_changes_between_members_as_percent_of_their_mean_size": 26.7}}}, {"quantity": "shift from free AlEt3's C bonded to 2 H, C and Al, in eV", "methods_and_checks": ["Plane-wave PAW DFT in VASP 6.6.1, as the difference of total energies with and without a core hole, corrected on a surface for the hole's periodic images. Each functional takes the same structure, which r²SCAN+rVV10 in our DFT code relaxed, mostly from a learned potential's proposal. Each element's binding energies are tied to one measured line, so the functionals' agreement on their size shows little, and it's their changes between members that test them. The runs have a frozen core, and on our test molecules r²SCAN's 2p shifts of Al, Si, P and S were on average 6 to 7% larger than all-electron PySCF's, by up to 0.6 eV, and some metals' were off by as large a share or more. A small shift whose initial- and final-state parts nearly cancel can be off by a larger one. A member with unlike atoms of an element gives the sort that its note names. Unless the quantity names an element, that atom can be of another element from one member to the next, as the one that binds comes first. Outside metals each face has its own zero, its vacuum level, so a change of binding energy between faces includes that of their potentials, and spectra wouldn't show it as it stands. Members can differ in their site and coverage, and their own records have the known errors."], "members": [{"member": "TiN(111), with a full layer of NH in the places of the next N", "note": "1s of C in AlEt3, bonded to 2 H, C and Al; counted from free AlEt3's C bonded to 2 H, C and Al; its own record has a doubt; its sort is unchecked against measurements. With a hole in every cell the work function is under 2 eV, so the species probably draws too many electrons.", "r²SCAN": -3.16, "RPBE": -3.16, "PBEsol": -3.1}, {"member": "TiN(111), with a full layer of O in the places of the next N, and H on one O in three", "note": "1s of C in AlEt3, bonded to 2 H, C and Al; counted from free AlEt3's C bonded to 2 H, C and Al; its own record has a doubt; its sort is unchecked against measurements. With a hole in every cell the work function is under 2 eV, so the species probably draws too many electrons.", "r²SCAN": -2.26, "RPBE": -2.3, "PBEsol": -2.19}], "agreement": {"margin": 0.1, "all methods": {"on_each_member's_sign": {"agree": 2, "disagree": 0}, "on_each_pair's_order": {"agree": 1, "disagree": 0}}, "RPBE against r²SCAN": {"on_each_member's_sign": {"agree": 2, "disagree": 0}, "on_each_pair's_order": {"agree": 1, "disagree": 0}, "mean_difference": -0.02, "mean_absolute_difference_as_percent_of_the_mean_size": 0.7, "mean_absolute_difference_in_changes_between_members_as_percent_of_their_mean_size": 4.4}, "PBEsol against r²SCAN": {"on_each_member's_sign": {"agree": 2, "disagree": 0}, "on_each_pair's_order": {"agree": 1, "disagree": 0}, "mean_difference": 0.065, "mean_absolute_difference_as_percent_of_the_mean_size": 2.4, "mean_absolute_difference_in_changes_between_members_as_percent_of_their_mean_size": 1.1}}}, {"quantity": "shift from free AlEt3's C bonded to 3 H and C, in eV", "methods_and_checks": ["Plane-wave PAW DFT in VASP 6.6.1, as the difference of total energies with and without a core hole, corrected on a surface for the hole's periodic images. Each functional takes the same structure, which r²SCAN+rVV10 in our DFT code relaxed, mostly from a learned potential's proposal. Each element's binding energies are tied to one measured line, so the functionals' agreement on their size shows little, and it's their changes between members that test them. The runs have a frozen core, and on our test molecules r²SCAN's 2p shifts of Al, Si, P and S were on average 6 to 7% larger than all-electron PySCF's, by up to 0.6 eV, and some metals' were off by as large a share or more. A small shift whose initial- and final-state parts nearly cancel can be off by a larger one. A member with unlike atoms of an element gives the sort that its note names. Unless the quantity names an element, that atom can be of another element from one member to the next, as the one that binds comes first. Outside metals each face has its own zero, its vacuum level, so a change of binding energy between faces includes that of their potentials, and spectra wouldn't show it as it stands. Members can differ in their site and coverage, and their own records have the known errors."], "members": [{"member": "TiN(111), with a full layer of NH in the places of the next N", "note": "1s of C in AlEt3, bonded to 3 H and C; counted from free AlEt3's C bonded to 3 H and C; its own record has a doubt; its sort is unchecked against measurements. With a hole in every cell the work function is under 2 eV, so the species probably draws too many electrons.", "r²SCAN": -2.87, "RPBE": -2.87, "PBEsol": -2.8}, {"member": "TiN(111), with a full layer of O in the places of the next N, and H on one O in three", "note": "1s of C in AlEt3, bonded to 3 H and C; counted from free AlEt3's C bonded to 3 H and C; its own record has a doubt; its sort is unchecked against measurements. With a hole in every cell the work function is under 2 eV, so the species probably draws too many electrons.", "r²SCAN": -2.3, "RPBE": -2.28, "PBEsol": -2.24}], "agreement": {"margin": 0.1, "all methods": {"on_each_member's_sign": {"agree": 2, "disagree": 0}, "on_each_pair's_order": {"agree": 1, "disagree": 0}}, "RPBE against r²SCAN": {"on_each_member's_sign": {"agree": 2, "disagree": 0}, "on_each_pair's_order": {"agree": 1, "disagree": 0}, "mean_difference": 0.01, "mean_absolute_difference_as_percent_of_the_mean_size": 0.4, "mean_absolute_difference_in_changes_between_members_as_percent_of_their_mean_size": 3.5}, "PBEsol against r²SCAN": {"on_each_member's_sign": {"agree": 2, "disagree": 0}, "on_each_pair's_order": {"agree": 1, "disagree": 0}, "mean_difference": 0.065, "mean_absolute_difference_as_percent_of_the_mean_size": 2.5, "mean_absolute_difference_in_changes_between_members_as_percent_of_their_mean_size": 1.8}}}]}